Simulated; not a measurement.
{"formula": "Sc3CoNi2", "space_group": "P4/mmm", "property": "Bader charges", "method": {"name": "r²SCAN, with Bader's analysis of the density", "program": "our DFT code", "known_error": "In our tests on over 100 crystals, our DFT code's and VASP's mean charges of an element differed by 0.01 e in the median, and by about 0.3 e at most, in perchlorates, where our DFT code's match a calculation with all the electrons."}, "notes": ["A Bader charge is not an oxidation state: in a salt it's usually smaller, and in an alloy it also counts how the atoms share the space.", "Our own script averages the atoms' charges, and gives any maximum of the density on a bond between two like atoms of a non-metal or metalloid to those atoms.", "Electrons between the atoms, as in an electride, count as an atom's unless the density has a maximum there.", "The remaining notes are on the crystal's structure and ground state.", "r²SCAN puts the magnetic metals Cr, Fe and Co too low in energy beside many of their compounds, so one that has been made can seem unstable, most of all where that element is among its competing phases.", "r²SCAN can give a metal moments that are too large, or that the real one lacks, and can choose the wrong order."], "structure": {"cell": {"a": 3.166, "c": 9.345}, "sites": [["Sc", "1a", 0, 0, 0], ["Sc", "2g", 0, 0, 0.3345], ["Co", "1d", 0.5, 0.5, 0.5], ["Ni", "2h", 0.5, 0.5, 0.1633]], "relaxed_in": "r²SCAN", "starting_structure": "a calculated one from the Alexandria database"}, "values": {"mean_charges_e": {"Sc": 1.47, "Co": -1.45, "Ni": -1.47}, "mean_basin_volumes_Å3": {"Sc": 10.8, "Co": 20.4, "Ni": 20.4}}, "ground_state": {"method": "r²SCAN", "program": "our DFT code", "energy_above_hull_meV_per_atom": 4, "magnetic_order": "ferromagnetic"}, "run_times": {"this_property": ["Our DFT code, r²SCAN single point with Bader charges (6 atoms, 968 k-points, spin-polarised): 71 s on 4 vCPUs (AMD EPYC)."]}}